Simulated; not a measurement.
{"step": "Mo((CH3)3CN)2(N(CH3)2)2* → Mo((CH3)3CN)(N(CH3)2)2* + (CH3)3CN*", "covered_by": "Al*, 9 in the cell, or 5.4 a nm²", "face": "Mo(321)", "about": "Part of a network of reactions for the thermal atomic layer deposition of Mo on itself. The slab was cut from the crystal at rev-vdW-DF2's lattice (a = 3.149 Å), and is 8.2 Å thick, with its lowest 45% of atoms held. It has narrow (110) terraces, between close-packed steps. In rev-vdW-DF2's tests of this slab with Cl, CO and an adatom, a finer k-mesh than the energies' moved an energy of adsorption by up to 0.02 eV (0.9%), a wider cell (where the site was the same) by 0.010 eV (0.5%), and more held layers by 0.007 eV (0.4%), where the percentages are of those energies' mean size.", "method": "Plane-wave PAW DFT in our DFT code. rev-vdW-DF2 made the structures and vibrations, from starts that learned potentials proposed, and r²SCAN+rVV10, optB88-vdW and RPBE are single points on those structures. optB88-vdW is close kin to rev-vdW-DF2, so their agreement shows little. RPBE has no dispersion, so it binds large fragments too weakly, to the slab and to each other. A star marks what is adsorbed. Energies are electronic, with no zero-point energy unless they say so. PET-MAD ran with D3 dispersion. The slab is Mo99, with its lowest 45 atoms held, in a cell of 1.67 nm² by 30 Å, with a dipole correction. Its k-mesh is 2×2 shifted for structures and 2×2 shifted for energies, which are extrapolated from a Gaussian smearing of 0.2 eV. Each energy had a search for lower electronic states. rev-vdW-DF2's also tested for a magnet, and the other methods have spin only where it found one. In a bond or a structure the slab's atoms are marked (s) and the layer's (l), and z is from the slab's highest atom under the layer alone. Atoms count as bonded within 1.22 times the sum of their covalent radii plus 0.1 Å, and hollows of different stacking aren't told apart. Wavenumbers are with the slab held still, so by the reduced mass the stretch of a bond to one of its atoms is too low, by up to about half where that atom is much the lighter. The layer is held still too, so the stretch of a heavy atom's bond to one of its light atoms can be several times too low. The layer serves as the surface. Its atoms stay near their places in the lowest arrangement found in which all touch the slab, and none of the slab's moves by over about 1.8 Å. Each energy is taken against that layer alone. Whatever the equation names is added to the whole layer. Whether such a layer would form, or last at a process's temperature, isn't tested here. Each reactant and product is at its lowest found, in a cell of its own with the whole layer.", "the_layer_alone_in_rev-vdW-DF2": {"copies_by_their_bonds": {"Al to 6 Mo": 9}, "contacts_of_bonding_length_between_copies": {"Al–Al": 9}}, "search": "The learned potential PET-MAD began 18 scans and 40 guesses with the bonds half made, and refined the lowest. DFT tried 3 of its lowest paths, and a lower one may exist. Moves between sites are taken to be faster than the step.", "known_errors": ["Against 15 barriers of small molecules on Ru, Rh, Ir and NiAl, derived from measurements (three are those of functionals that match molecular beams, one of them RPBE), the mean absolute error was 0.41 eV (46% of the mean size) in rev-vdW-DF2, 0.50 (55%) in r²SCAN+rVV10, 0.35 (39%) in optB88-vdW and 0.16 (18%) in RPBE. On average rev-vdW-DF2 put the 7 from the gas 0.56 eV (77%) too low, the 5 splittings on the surface 0.29 eV (31%) too low and the 3 recombinations 0.28 eV (22%) too high. In rev-vdW-DF2, 29 differences between them of over 0.2 eV (0.87 on average) were 58% off, and 86% had the right sign. So rev-vdW-DF2 missed our pass mark (0.2 eV and 25%, with differences under 50% off and 85% right in sign). RPBE met it. Trends between faces are barely tested. No measured case had a halogen, a precursor or a large ligand, or was on Mo or a silicide.", "In all 26 whole reactions that were checked against tabulated enthalpies (of metal halides, carbonyls and RuO₄), all four methods put the way from the gaseous precursor to the film too far uphill, by a mean 1.6 to 1.9 eV a molecule (47% to 57% of the mean size). Their spread doesn't show this error, and how it's shared among the steps is unknown.", "That check is of clean faces. Among spectators only two values were checked, water's binding among O on Ru and CO's barrier to burning among O on Rh (with 0.44 of a layer, against the measured 0.5), and the mean absolute error was 0.18 eV (20% of the mean size) in rev-vdW-DF2, 0.33 (37%) in r²SCAN+rVV10, 0.18 (21%) in optB88-vdW and 0.27 (30%) in RPBE. These are too few for a pass.", "A lower arrangement may exist. A fragment that is no step's reactant has seldom had such a start.", "Of 161 random states and tops on covered faces, a search twice as long from another seed found one lower by over 0.1 eV for 29 (18%), by 1.12 eV at most, and only a higher one for 25. It found one for 1 of the 2 that had none.", "In 14 random cases with no spin in the narrower cells, VASP's r²SCAN+rVV10 gave the saddles' heights over their two ends within 0.008 eV of this program's on average (1.0% of their mean size), and 0.04 eV at worst."], "outcome": "The top is a saddle that was converged on DFT's forces, with a negative curvature along its mode. DFT relaxations from its two sides gave the structures before and after it. Those could stop at 0.05 eV/Å, so either may be a shelf and no true minimum.", "top_above_the_reactants_eV": {"covered": {"rev-vdW-DF2": 0.2, "r²SCAN+rVV10": 0.3, "optB88-vdW": 0.17, "RPBE": 0.05, "range": "0.25 eV, 139% of their mean size (0.13 eV without RPBE)"}}, "top_above_the_free_molecule_eV": {"covered": {"rev-vdW-DF2": -2.77, "r²SCAN+rVV10": -3.11, "optB88-vdW": -2.86, "RPBE": 1.01, "range": "4.12 eV, 169% of their mean size (0.34 eV without RPBE)", "signs": "differ, but only by RPBE's"}}, "rates": {"about": "By transition-state theory, at kT/h over the highest in free energy of the top and the two sides, with no tunnelling, diffusion or count of equivalent paths. Where two fragments meet, a constant is per site, and is to be multiplied by both coverages. The adsorbate's atoms vibrate harmonically on a rigid slab, with imaginary modes and those under 50 cm⁻¹ raised to that, which understates the entropy of what is loosely bound. They leave out the layer's own vibrations and the entropy of its arrangements. The products apart have no energy here, so no rise to them is counted.", "°C": [200, 300, 400], "forward": {"rev-vdW-DF2_zero_point_change_to_the_top_eV": -0.13, "rev-vdW-DF2_prefactor_over_the_top_at_300_°C_per_s": "6.2e+13", "log10_rate_constant_per_s": {"rev-vdW-DF2": [12.9, 13.1, 13.1], "r²SCAN+rVV10": [11.9, 12.3, 12.6], "optB88-vdW": [13.0, 13.1, 13.1], "RPBE": [13.0, 13.1, 13.1], "range": [1.1, 0.8, 0.5], "range_without_RPBE": [1.1, 0.8, 0.5]}}, "from_the_gas": {"about": "Of an ideal gas that is trapped at every collision, and then either leaves or takes this step, on 15 sites a nm².", "collisions_per_site_and_s_at_10_Pa": [4500.0, 4100.0, 3700.0], "log10_chance_per_collision": {"rev-vdW-DF2": [0.0, 0.0, 0.0], "r²SCAN+rVV10": [0.0, 0.0, 0.0], "optB88-vdW": [0.0, 0.0, 0.0], "RPBE": [-23.3, -21.3, -19.8], "range": [23.3, 21.3, 19.8], "range_without_RPBE": [0.0, 0.0, 0.0]}}}, "in_rev-vdW-DF2": {"apart": {"Mo((CH3)3CN)2(N(CH3)2)2*": "Mo to 2 Al and 3 Mo; N to 1 Al (×2); N to 1 Mo (×2)"}, "along_the_path": {"before": {"eV_against_the_top_on_the_structures_mesh": -0.02, "parting_Mo1–N29_Å": 2.15, "bonded": "Mo to 1 Al and 2 Mo; N to 1 Mo (×2); N to 2 Al"}, "top": {"eV_against_the_top_on_the_structures_mesh": 0.0, "parting_Mo1–N29_Å": 2.3, "bonded": "Mo to 1 Al and 2 Mo; N to 1 Mo (×2); N to 2 Al"}, "after": {"eV_against_the_top_on_the_structures_mesh": -0.54, "parting_Mo1–N29_Å": 3.69, "bonded": "Mo to 1 Al and 2 Mo; N to 1 Mo (×2); H to 1 Mo; N to 2 Al and 1 Mo"}}, "at_the_top": {"bonds_to_the_slab_Å": {"Mo1–Al(l)": [2.59], "Mo1–Mo(s)": [2.85, 2.91], "N15–Mo(s)": [2.06], "N29–Al(l)": [1.95, 1.97], "N43–Mo(s)": [2.21]}, "own_bonds_Å": {"C2–C6": 1.53, "C6–C7": 1.54, "C6–C11": 1.52, "Mo1–N15": 1.91, "C6–N15": 1.5, "C16–C20": 1.54, "C20–C21": 1.53, "C20–C25": 1.53, "Mo1–N29": 2.3, "C20–N29": 1.52, "Mo1–N34": 2.01, "C30–N34": 1.45, "N34–C35": 1.45, "Mo1–N43": 2.18, "C39–N43": 1.47, "N43–C44": 1.47}, "bader_charge_e": -2.16, "bader_charges_e": {"Mo1": 1.14, "C2": 0.02, "C6": 0.34, "C7": 0.02, "C11": -0.07, "N15": -1.11, "C16": 0.02, "C20": 0.33, "C21": 0.0, "C25": -0.0, "N29": -1.69, "C30": 0.34, "N34": -1.05, "C35": 0.33, "C39": 0.29, "N43": -1.09, "C44": 0.29}, "work_function_eV": {"the_layer_alone": 4.58, "with_it": 3.51}, "wavenumbers_cm-1": "25i 53 63 81 83 94 101 116 121 129 136 153 170 181 182 199 206 208 209 224 230 236 247 250 263 272 275 285 291 296 298 302 307 343 352 371 377 384 398 401 452 461 486 497 501 506 512 538 585 749 782 855 882 887 893 898 905 909 910 920 927 983 999 1004 1006 1008 1024 1048 1053 1092 1100 1101 1124 1135 1139 1183 1186 1191 1192 1201 1212 1283 1299 1325 1338 1350 1359 1359 1362 1378 1385 1385 1395 1401 1402 1408 1410 1415 1419 1422 1426 1429 1431 1434 1439 1440 1441 1445 1453 1458 1472 2702 2769 2782 2833 2847 2851 2857 2873 2881 2883 2892 2897 2930 2935 2946 2953 2972 2972 2977 2996 2996 2998 2999 3000 3020 3022 3036 3046 3056 3070"}}, "notes": ["In RPBE the reactant lies above the free molecule at this structure, so barriers and rates from that state mean little there."], "doubts": ["Some of these results are doubtful; see the notes after them."], "notes_on_the_results": {"doubts": ["In rev-vdW-DF2 3 of 7 starts of Mo((CH3)3CN)2(N(CH3)2)2* on the clean face didn't stay as they were. The lowest of those became Mo((CH3)3CN)2(N(CH3)2)* + N(CH3)2*, 1.67 eV below the given state, which may be short-lived."]}, "run_times": ["a search for a fragment's layers with the learned potential PET-MAD (135 atoms): 2,510 s on 16 vCPUs (Intel Xeon).", "anneals by molecular dynamics, and relaxations with a learned potential, and not DFT (108 atoms): 92 s on one shared H100.", "relaxations with a learned potential, and not DFT (108 atoms): 2 s on one shared H100.", "rev-vdW-DF2 relaxation of a slab in our DFT code, 2 runs (108 atoms): 187 to 347 s each on 16 vCPUs (Intel Xeon).", "rev-vdW-DF2 single point on a slab in our DFT code, with a search for lower electronic states, 4 runs (108 to 155 atoms): 51 to 1,483 s each on 16 vCPUs (AMD EPYC, Intel Xeon).", "a search for a fragment's poses with the learned potential PET-MAD (155 atoms): 5,579 s on 16 vCPUs (Intel Xeon).", "a search for a step's saddles with the learned potential PET-MAD (155 atoms): 1,503 s on 16 vCPUs (Intel Xeon).", "rev-vdW-DF2 search for a saddle and its ends in our DFT code, with the learned potential PET-MAD choosing the steps (155 atoms): 7,386 s on 16 vCPUs (Intel Xeon).", "r²SCAN+rVV10 single point on a slab in our DFT code, with a search for lower electronic states, 2 runs (108 to 155 atoms): 274 to 401 s each on 16 vCPUs (AMD EPYC).", "optB88-vdW single point on a slab in our DFT code, with a search for lower electronic states, 2 runs (108 to 155 atoms): 92 to 291 s each on 16 vCPUs (AMD EPYC, Intel Xeon).", "RPBE single point on a slab in our DFT code, with a search for lower electronic states, 2 runs (108 to 155 atoms): 67 to 104 s each on 16 vCPUs (AMD EPYC, Intel Xeon).", "rev-vdW-DF2 force constants of an adsorbate by finite differences in our DFT code, 8 runs (155 atoms): 1,360 to 7,199 s each on 16 vCPUs (AMD EPYC, Intel Xeon)."]}